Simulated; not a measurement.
{"material": "P-62m TaN(11-20) on Im-3m Na(100)", "family": "joints between two conductors", "design": {"substrate": "Na", "film": "TaN", "fit": 1}, "method": "One abrupt interface between two stoichiometric slabs in vacuum, at 0 K, with the film strained to the substrate. Indices are on the axes of each space group's standard setting. Each crystal was relaxed beforehand in r²SCAN+rVV10 in VASP. The learned potential PET-MAD ranked its faces and endings, and with D3 chose the arrangement, and but for magnetic metals and some other magnets set the film's thinning and inner displacements and each slab's far face, which DFT holds as they are. r²SCAN+rVV10 in our DFT code (PAW, 480 eV, dipole correction) relaxed up to 6 Å on each side of the interface, and the same atoms of each slab alone, for up to three pairs of endings. The values are those of the pair with the highest work of separation less the cost of its two cuts, which is the potential's. That pair's bare film is then compared, by its shape, with a table, made once beforehand, of the substrates that this library's calculations relaxed for the same cut of its face. Here the most like of them lies clearly above the lowest in a cell that tiles this one, of those with no more paired anions. So the film is also started from that lowest slab, strained to fit, and relaxed and run in the same way as the search's. It ends 0.37 J/m² lower, so the work of separation, the film's bare levels and the contact potential are that film's.", "check_against_measurements": {"summary": "The works were compared with published values for 30 pairs. The 6 pairs of solid elements, whose values rest on estimated surface energies, were 0.27 J/m² off (root mean square), but the 24 of a metal on a carbide, nitride or boride, mostly measured as liquid drops and then raised by 28% (the median by which the solid metals' calculated surface energies exceed their liquids' measured surface tensions), were 1.3 J/m² too high on average, and their differences hardly beat predicting none (1.15 against 1.26 J/m²). The work functions of 41 faces, nearly all of elements, were 0.31 eV off, and 0.11 eV too low on average. Works between other compounds, and the distance, are unchecked. About a fifth of the library was added after this comparison: most of its magnets, ordered alloys and semimetals, every crystal of over 24 atoms, and those with Pr, Nd or a noble gas.", "properties": {"work of separation": {"bar": "missed, with an error in a change of 1.18 J/m², against a bar of 0.45 and 1.44 for predicting no change", "least_change_taken_as_resolved": "1.45 J/m²"}, "contact potential": {"bar": "missed, with an error in a change of 0.41 eV, against a bar of 0.30 and 0.82 for predicting no change", "least_change_taken_as_resolved": "0.45 eV"}}}, "warnings": ["Nothing tests how far the two crystals would react in time, or whether this interface could be grown. Other faces, endings or oxygen contents can give very different values."], "caution": "Some of these results are doubtful; see the notes after them.", "substrate": {"formula": "Na", "space_group": "Im-3m", "lattice_lengths_A": [4.183, 4.183, 4.183], "face": "(100)", "cells_in_the_ending": 1, "outer_planes_before_relaxing": "Na, Na at 2.1 Å", "bare_work_function_eV": 2.68}, "film": {"formula": "TaN", "space_group": "P-62m", "lattice_lengths_A": [5.193, 5.193, 2.905], "face": "(11-20)", "cells_in_the_ending": 1, "outer_planes_before_relaxing": "N₂, N at 0.5 Å, Ta₃ at 1.0 Å, N₂ at 2.6 Å", "on_the_relaxed_bare_face": "each element's outermost atom lies at a depth of 0.0 Å for N and 0.6 Å for Ta", "note": "The lattice lengths are the unstrained crystal's, and the bare levels the strained film's.", "bare_work_function_eV": 5.1}, "fit": "2 cells of TaN(11-20) on 3 of Na(100), with [0001] along [01-1], in 52.5 Å² and 78 atoms; the film is strained by +1.8% and −1.3% in the plane and +0.3% along its normal", "values": {"work_of_separation_J_per_m2": null, "shortest_distance_across_A": 2.37, "contact_potential_eV": 2.42}, "standard_errors": {}, "definitions": {"work_of_separation_J_per_m2": "The energy to part the interface into two relaxed slabs, with the film still strained.", "shortest_distance_across_A": "The shortest distance between an atom of the substrate and one of the film.", "contact_potential_eV": "The film's work function less the substrate's, on the bare faces that join."}, "search": ["TaN ends, before relaxing and in one cell of its face, in N₂, N at 0.5 Å, Ta₃ at 1.0 Å, N₂ at 2.6 Å"], "other_endings": [], "bonding": "shortest distance across 2.37 Å (N–Na, the film's atom first); contacts within 1.17 times their covalent radii and 0.7 Å of both atoms' shortest: N–Na 11.4 per nm² at 2.37–2.59 Å, Ta–Na 3.8 per nm² at 3.11–3.12 Å", "structure": {"cell_A": [[4.183, 4.183, 0.0], [-8.367, 4.183, 0.0], [0.0, 0.0, 38.4]], "symbols": "Na Na Na Na Na Na Na Na Na Na Na Na Na Na Na Na Na Na Ta Ta Ta N N N Ta Ta Ta N N N Ta Ta Ta N N N Ta Ta Ta N N N Ta Ta Ta N N N Ta Ta Ta N N N Ta Ta Ta N N N Ta Ta Ta N N N Ta Ta Ta N N N Ta Ta Ta N N N", "substrate_atoms": 18, "positions_from_the_learned_potential_A": [[-2.09, 6.28, 7.32], [-4.18, 4.19, 9.48], [-2.09, 6.28, 11.55], [-4.17, 4.17, 13.67], [-2.13, 6.32, 15.63], [-4.09, 4.11, 17.71], [2.1, 2.1, 7.32], [0.0, 0.0, 9.48], [-6.27, 6.28, 11.55], [-4.19, 8.36, 13.65], [2.08, 2.08, 15.69], [-4.19, 8.35, 17.81], [-2.09, 2.1, 7.32], [0.0, 4.19, 9.48], [-2.09, 2.09, 11.55], [-0.01, 4.2, 13.67], [-2.04, 2.04, 15.64], [-0.08, 4.28, 17.72], [-2.08, 4.19, 31.08], [-3.13, 7.33, 30.7], [-1.04, 1.06, 30.69], [-7.31, 5.23, 30.83], [-5.29, 3.21, 29.87], [-0.98, 3.08, 29.86], [1.05, 1.06, 28.44], [-2.09, 2.11, 28.27], [-2.08, 6.28, 28.27], [-2.09, 4.19, 27.71], [-0.14, 2.25, 27.31], [-6.12, 4.05, 27.31], [-2.09, 4.19, 25.72], [-3.13, 7.33, 25.7], [-1.04, 1.06, 25.7], [1.05, 1.05, 25.15], [-5.4, 3.31, 24.67], [-0.86, 2.98, 24.67], [-7.31, 5.24, 23.11], [-2.08, 2.1, 23.09], [-2.09, 6.28, 23.09], [-2.09, 4.19, 22.5], [-0.17, 2.28, 22.08], [-6.09, 4.01, 22.07], [-2.09, 4.2, 20.46], [-3.09, 7.29, 20.48], [-1.07, 1.09, 20.48], [1.03, 1.03, 19.88], [-5.41, 3.33, 19.52], [-0.85, 2.97, 19.53], [-4.17, 2.09, 31.08], [-5.22, 5.23, 30.7], [1.05, 3.15, 30.69], [-5.22, 7.33, 30.83], [-3.2, 5.3, 29.87], [1.11, 5.17, 29.86], [3.14, 3.15, 28.44], [-0.0, 4.2, 28.27], [-4.18, 4.19, 28.27], [-4.18, 2.1, 27.71], [1.95, 4.34, 27.31], [-4.03, 6.14, 27.31], [-4.18, 2.1, 25.72], [-5.22, 5.23, 25.7], [1.05, 3.15, 25.7], [3.14, 3.15, 25.15], [-3.31, 5.4, 24.67], [1.23, 5.07, 24.67], [-5.22, 7.32, 23.11], [0.01, 4.19, 23.09], [-4.18, 4.19, 23.09], [-4.18, 2.1, 22.5], [1.92, 4.37, 22.08], [-4.0, 6.1, 22.07], [-4.18, 2.11, 20.46], [-5.2, 5.22, 20.47], [1.04, 3.16, 20.47], [3.17, 3.17, 19.88], [-3.32, 5.42, 19.52], [1.24, 5.06, 19.53]], "relaxed_positions_A": [[-2.09, 6.28, 7.32], [-4.18, 4.19, 9.48], [-2.09, 6.28, 11.55], [-4.16, 4.16, 13.68], [-2.14, 6.33, 15.68], [-4.08, 4.09, 17.76], [2.1, 2.1, 7.32], [0.0, 0.0, 9.48], [-6.27, 6.28, 11.55], [-4.18, 8.36, 13.65], [2.09, 2.09, 15.66], [-4.18, 8.36, 17.83], [-2.09, 2.1, 7.32], [0.0, 4.19, 9.48], [-2.09, 2.09, 11.55], [-0.02, 4.21, 13.68], [-2.03, 2.04, 15.69], [-0.09, 4.29, 17.76], [-2.08, 4.19, 31.13], [-3.12, 7.33, 30.75], [-1.04, 1.06, 30.74], [-7.31, 5.23, 30.88], [-5.29, 3.21, 29.92], [-0.97, 3.08, 29.91], [1.05, 1.06, 28.49], [-2.09, 2.1, 28.32], [-2.08, 6.28, 28.32], [-2.09, 4.19, 27.76], [-0.14, 2.25, 27.36], [-6.12, 4.05, 27.36], [-2.08, 4.19, 25.77], [-3.13, 7.33, 25.75], [-1.04, 1.06, 25.75], [1.05, 1.05, 25.2], [-5.4, 3.31, 24.72], [-0.86, 2.98, 24.72], [-7.32, 5.24, 23.15], [-2.07, 2.1, 23.15], [-2.09, 6.29, 23.15], [-2.08, 4.19, 22.61], [-0.18, 2.29, 22.13], [-6.08, 4.01, 22.14], [-2.08, 4.19, 20.57], [-3.09, 7.29, 20.54], [-1.08, 1.1, 20.54], [1.04, 1.04, 19.97], [-5.39, 3.32, 19.59], [-0.86, 2.98, 19.58], [-4.17, 2.09, 31.13], [-5.22, 5.23, 30.75], [1.05, 3.15, 30.74], [-5.22, 7.33, 30.88], [-3.19, 5.3, 29.92], [1.12, 5.17, 29.91], [3.14, 3.15, 28.49], [0.0, 4.2, 28.32], [-4.17, 4.19, 28.32], [-4.18, 2.1, 27.76], [1.95, 4.34, 27.36], [-4.03, 6.14, 27.36], [-4.17, 2.1, 25.77], [-5.22, 5.23, 25.75], [1.05, 3.15, 25.75], [3.15, 3.14, 25.2], [-3.31, 5.4, 24.72], [1.23, 5.07, 24.72], [-5.22, 7.33, 23.15], [0.02, 4.19, 23.15], [-4.19, 4.2, 23.15], [-4.18, 2.1, 22.61], [1.91, 4.38, 22.13], [-3.99, 6.09, 22.14], [-4.18, 2.1, 20.57], [-5.2, 5.21, 20.53], [1.03, 3.17, 20.53], [3.16, 3.16, 19.97], [-3.31, 5.4, 19.59], [1.22, 5.06, 19.58]], "largest_force_eV_per_A": 0.071}, "notes_on_the_results": {"warnings": ["Alone, the slab of TaN has rearranged, moving an atom of Ta by 1.5 Å. Its bare levels are that slab's, and the work is measured against it.", "The joined cell is the search's own, and wasn't started again from the lower bare film, so it may not be the lowest. A lower one would have a higher work, and could have another line-up and dipole.", "The comparison with measurements had each search's own bare slabs and joined cell, so it doesn't test a work that is found this way."], "why_null": "Values of work_of_separation_J_per_m2 that aren't known to be sound are left out."}, "run_times": ["structure search with the learned potential PET-MAD and D3 (78 atoms): 142 s on 16 vCPUs (AMD EPYC).", "r²SCAN+rVV10 relaxation of a slab in our DFT code, 3 runs (18 to 78 atoms): 11 to 168 s each on 16 vCPUs (AMD EPYC, Intel Xeon).", "r²SCAN+rVV10 single point of a slab in our DFT code, 3 runs (18 to 78 atoms): 10 to 93 s each on 16 vCPUs (AMD EPYC, Intel Xeon).", "r²SCAN+rVV10 relaxation of the film that starts from the table's slab in our DFT code (60 atoms): 186 s on 16 vCPUs (Intel Xeon).", "r²SCAN+rVV10 single point of the film that starts from the table's slab in our DFT code (60 atoms): 86 s on 16 vCPUs (Intel Xeon)."]}